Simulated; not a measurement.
{"formula": "Ag5(BF4)F4", "space_group": "I-4", "property": "dielectric response", "method": {"name": "r²SCAN perturbation theory, at 0 K", "program": "dft", "known_error": "In our tests against measurements, in r²SCAN, electronic permittivities under 5, in transition metals' compounds, were typically 10% off (4 crystals), and static ones under 20 were 4% off (85, mostly measured at room temperature)."}, "notes": ["In our tests on crystals that have gaps under 1.5 eV and no Pb or Bi, the electronic permittivity was up to 40% off.", "The indices and the reflectance, at normal incidence, hold well below the gap and above the vibrations, and the polarisability is by Clausius and Mossotti's relation. A single permittivity is a mean over directions, and the single index and the reflectance follow from the mean electronic permittivity. The principal indices are listed lowest first, and the birefringence is their spread.", "Tensors have x along a and y in the plane of a and b, and a Born tensor is that of the atom at its site's listed position, with a row for each direction of the field. An element's sites are numbered in the structure's order.", "The listed frequencies are harmonic, at Γ and transverse, with each degenerate set given once. Stability away from Γ wasn't calculated.", "The remaining notes are on the crystal's structure and ground state.", "r²SCAN puts Cu's and Ag's filled d levels too high, so such a compound's gap is typically 1 to 2 eV too narrow, and can close."], "caution": "Some of these results are doubtful; see the notes after them.", "values": {"static_permittivity": 9.7, "electronic_permittivity": 3.05, "ionic_permittivity": 6.66, "refractive_index": 1.75, "principal_refractive_indices": [1.737, 1.751, 1.751], "birefringence": 0.014, "reflectance_below_the_gap": 0.074, "electronic_polarisability_Å3_per_formula_unit": 19.9, "static_permittivity_tensor": [[8.4, 0, 0], [0, 8.4, 0], [0, 0, 12.3]], "electronic_permittivity_tensor": [[3.06, 0, 0], [0, 3.06, 0], [0, 0, 3.02]], "born_charges_e": [{"site": "Ag1", "mean": 1.34, "tensor": [[1.49, -0.1, 0], [0.1, 1.49, 0], [0, 0, 1.04]]}, {"site": "Ag2", "mean": 1.34, "tensor": [[1.32, -0.24, -0.08], [-0.29, 1.2, -0.06], [-0.04, -0.04, 1.5]]}, {"site": "B", "mean": 2.48, "tensor": [[2.41, 0.11, 0], [-0.11, 2.41, 0], [0, 0, 2.62]]}, {"site": "F1", "mean": -0.99, "tensor": [[-0.77, -0.16, 0.01], [-0.09, -1.13, -0.38], [0, -0.45, -1.06]]}, {"site": "F2", "mean": -1.31, "tensor": [[-1.2, -0.03, -0.1], [-0.05, -1.36, 0.29], [-0.02, 0.31, -1.35]]}], "infrared_active_frequencies_cm-1": [21, 32, 46, 56, 72, 88, 99, 126, 147, 181, 188, 205, 208, 239, 267, 390, 501, 535, 1029, 1046], "permittivity_that_each_adds": [1.53, 0.44, 0.0, 0.08, 0.8, 0.23, 0.25, 0.04, 0.27, 1.2, 1.17, 0.01, 0.35, 0.02, 0.09, 0.0, 0.0, 0.01, 0.07, 0.1], "other_optical_frequencies_cm-1": [39, 52, 72, 168, 179, 212, 277, 350, 784], "highest_polar_longitudinal_frequency_cm-1": 1073}, "structure": {"cell": {"a": 6.913, "c": 8.587}, "sites": [["Ag", "2a", 0, 0, 0], ["Ag", "8g", 0.1287, 0.2877, 0.608], ["B", "2c", 0, 0.5, 0.25], ["F", "8g", 0.0031, 0.6673, 0.3414], ["F", "8g", 0.1268, 0.2832, 0.8854]], "relaxed_in": "r²SCAN", "starting_structure": "a calculated one from the Alexandria database"}, "ground_state": {"method": "r²SCAN", "program": "dft", "energy_above_hull_meV_per_atom": 88, "magnetic_order": "none"}, "notes_on_the_results": {"notes": ["The least direct gap is only 1.19 eV in r²SCAN, whose gaps are usually too narrow, so the electronic permittivity and the figures that grow with it may be too large. In our tests r²SCAN's ε∞ was 7% above measurement in GaAs, but 29% in Cu₂O, whose band edge has d states.", "Of the 6.66 that the ions add to the mean permittivity, 1.53 comes from the vibration at 21 cm⁻¹ (kinetic energy 94% Ag), 1.20 from that at 181 cm⁻¹ (70% F and 28% Ag) and 1.17 from that at 188 cm⁻¹ (86% F and 14% Ag). The polar vibrations' mean frequency, weighted by what each adds and taken over inverse squares, is 40 cm⁻¹.", "The lowest optical vibration's kinetic energy is 94% Ag, and the highest one's 80% B and 20% F.", "In this method a strain lowers the structure's energy, so it is mechanically unstable, and these values are for it undistorted."]}, "run_times": {"this_property": ["r²SCAN DFPT Γ-point phonons, permittivity and Born charges with their ground state (14 atoms, 5×5×5 k-mesh, further k-points of its own for the field's response): 81 s on 16 vCPUs (AMD EPYC)."]}}